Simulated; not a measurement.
{"formula": "CaPtZn4", "space_group": "F-43m", "property": "Bader charges", "method": {"name": "r²SCAN, with Bader's analysis of the density", "program": "our DFT code", "known_error": "In our tests on over 100 crystals, our DFT code's and VASP's mean charges of an element differed by 0.01 e in the median, and by about 0.3 e at most, in perchlorates, where our DFT code's match a calculation with all the electrons."}, "notes": ["A Bader charge is not an oxidation state: in a salt it's usually smaller, and in an alloy it also counts how the atoms share the space.", "Our own script averages the atoms' charges, and gives any maximum of the density on a bond between two like atoms of a non-metal or metalloid to those atoms.", "The values leave out spin–orbit coupling.", "The remaining notes are on the crystal's structure and ground state.", "In an intermetallic compound, boride, carbide or silicide of a transition metal, the gap in r²SCAN can be too wide as well as too narrow."], "values": {"mean_charges_e": {"Ca": 1.32, "Pt": -1.21, "Zn": -0.03}, "mean_basin_volumes_Å3": {"Ca": 11.9, "Pt": 24.8, "Zn": 14.1}}, "structure": {"cell": {"a": 7.196}, "sites": [["Ca", "4a", 0, 0, 0], ["Pt", "4c", 0.25, 0.25, 0.25], ["Zn", "16e", 0.6238, 0.6238, 0.6238]], "relaxed_in": "r²SCAN", "starting_structure": "a calculated one from the Alexandria database"}, "ground_state": {"method": "r²SCAN", "program": "our DFT code", "energy_above_hull_meV_per_atom": 37, "magnetic_order": "none"}, "run_times": {"this_property": ["Our DFT code, r²SCAN single point with Bader charges (6 atoms, 1,024 k-points): 12 s on 4 vCPUs (AMD EPYC)."]}}